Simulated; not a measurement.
{"formula": "Rb2Li2HfO4", "space_group": "C2/m", "property": "refractive index and optical absorption", "method": {"name": "r²SCAN by independent particles, moved to HSE06's gap, without excitons, local fields, phonons or spin–orbit coupling", "program": "dft", "known_error": "In our tests on 54 crystals with direct gaps over 1.2 eV, it missed the refractive index measured below the gap by 3% on average, while Abbe numbers were about a quarter too high, and absorption near the edge was often only half the measured."}, "notes": ["Coordinates of k are in the reciprocal axes of the conventional cell.", "The remaining notes are on the crystal's structure and ground state.", "The gap in r²SCAN is typically 20 to 30% too narrow, by our tests."], "values": {"refractive_index_at_long_wavelengths": 1.8, "electronic_permittivity": 3.24, "refractive_index_at_589_nm": 1.83, "refractive_index_at_589_nm_by_polarisation": {"along c": 1.79, "along b": 1.84, "perpendicular to the bc plane": 1.84}, "birefringence_at_long_wavelengths": 0.047, "birefringence_at_589_nm": 0.05, "abbe_number": 46, "onset_of_direct_absorption_at_1_per_μm_eV": 5.67, "onset_above_band_gap_eV": 0.29, "onset_of_direct_absorption_at_10_per_μm_eV": 6.52, "direct_absorption_at_589_nm_per_μm": 0, "efficiency_of_an_ideal_solar_cell_0.5_μm_thick_by_direct_absorption_percent": 0.0}, "structure": {"cell": {"a": 12.175, "b": 3.311, "c": 6.484, "beta": 109.31}, "sites": [["Rb", "4i", 0.1418, 0, 0.5657], ["Li", "4i", 0.3187, 0, 0.0172], ["Hf", "2a", 0, 0, 0], ["O", "4i", 0.1819, 0, 0.1247], ["O", "4i", 0.4834, 0, 0.1998]], "relaxed_in": "r²SCAN", "starting_structure": "a calculated one from the Alexandria database"}, "ground_state": {"method": "r²SCAN", "program": "dft", "energy_above_hull_meV_per_atom": 24, "magnetic_order": "none"}, "notes_on_the_results": {"notes": ["Every transition is moved up by 1.04 eV, which makes the least direct gap 5.56 eV, as in HSE06. The band gap in HSE06 is 5.38 eV, and without phonons nothing is absorbed between the two.", "The transition across r²SCAN's least direct gap, at the zone-boundary point k = (1, 0, 0), is forbidden or nearly so: its Kane energy 2|p|²/m is under 0.01 eV. The first transition at that point whose mean Kane energy is 1 eV or more lies 0.98 eV higher.", "Some polarisation reaches 1 per μm at 5.64 eV, and at 6.24 eV all of them do, a spread of 0.60 eV. The first polarisation lies along b and the last nearly perpendicular to the bc plane, 90° apart.", "Up to 13 eV, the mean ε₂, smoothed by 0.1 eV, has peaks of 4.7 at 8.1 eV and 4.8 at 9.7 eV.", "The onsets share the error of HSE06's gap. In our tests on crystals other than halides to which it gave 4 to 6 eV, HSE06 missed 14 measured band gaps by 0.4 eV on average, nearly always too narrow, and 28 edges of absorption by as much, either way."]}, "run_times": {"this_property": ["HSE06 single point with band energies (9 atoms, 48 k-points, bands at 5 k-points): 13 s on 16 vCPUs (Intel Xeon).", "r²SCAN single point with independent-particle optics (9 atoms, 144 k-points, 70 bands, k·p interpolation between the k-points): 41 s on 4 vCPUs (Intel Xeon).", "r²SCAN single point with independent-particle optics (9 atoms, 144 k-points, 1 k-point for the optics, 23 empty bands): 24 s on 4 vCPUs (Intel Xeon).", "Together these used 7.8 vCPU-minutes."]}}